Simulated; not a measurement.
{"formula": "Ba2YbSeO6", "space_group": "Fm-3m", "property": "electric field gradients and quadrupole couplings", "method": {"name": "r²SCAN", "program": "dft", "known_error": "In our tests on 74 crystals, none a known magnet or with a U, 83 quadrupole couplings lay typically 10% from the measured ones, but small ones can be far off, and in four salts with nearly degenerate d orbitals Fe's Mössbauer splittings were mostly 1.6 to 3 times too large."}, "notes": ["The gradients are for atoms at rest. Vzz is the tensor's principal value of largest size. A coupling is the size of eQVzz/h, for the isotope's tabulated quadrupole moment Q (Stone, IAEA, INDC(NDS)-0833, 2021).", "Spin–orbit coupling is left out, which can move the gradients at and beside Yb. In our tests it moved some heavy elements' by next to nothing, and Bi's in Bi₂Se₃ by over half.", "The remaining notes are on the crystal's structure and ground state.", "r²SCAN binds trivalent Yb too weakly, by about 0.6 eV for each Yb atom beyond its usual error, and divalent YbCl₂ by 0.4, in our tests against measurement. It also puts Yb's filled 4f levels too high, which narrows the gap of a compound of divalent Yb or closes it.", "The ground state's band edges weren't searched for again with spin–orbit coupling, so its gap with that may be too wide. The ground state's two gaps alone don't show whether spin–orbit coupling has inverted the bands.", "Beside the open 4f shell of trivalent Ce, Eu or Yb, the gap in r²SCAN usually opens at the 4f levels, and was 4 to 8 times too narrow in our tests on five oxides.", "r²SCAN can choose the wrong magnetic order, or give one to a crystal that really has none."], "caution": "The crystal's structure or ground state is in some doubt; see the notes after the results.", "values": {"sites": {"Ba": {"Vzz_1e21_V_per_m2": -1.56, "asymmetry": 0.08, "isotope": "137Ba", "quadrupole_coupling_size_MHz": 8.89, "highest_NQR_line_MHz": 4.45}, "Yb": {"Vzz_1e21_V_per_m2": null}, "Se": {"Vzz_1e21_V_per_m2": -0.47, "asymmetry": 0.09}, "O": {"Vzz_1e21_V_per_m2": 14.8, "asymmetry": 0.02, "Vzz_axis": "along ⟨100⟩", "isotope": "17O", "quadrupole_coupling_size_MHz": 9.15, "highest_NQR_line_MHz": 2.74}}}, "structure": {"cell": {"a": 8.272}, "sites": [["Ba", "8c", 0.25, 0.25, 0.25], ["Yb", "4a", 0, 0, 0], ["Se", "4b", 0.5, 0.5, 0.5], ["O", "24e", 0.2681, 0, 0]], "relaxed_in": "r²SCAN", "starting_structure": "a calculated one from the Alexandria database"}, "ground_state": {"method": "r²SCAN", "program": "dft", "energy_above_hull_meV_per_atom": 101, "magnetic_order": "antiferromagnetic"}, "notes_on_the_results": {"notes": ["In 10²¹ V/m², Vzz comes out as −5.23 (asymmetry 0.73) at Yb. That isn't given as a value, since the f shell may be partly filled, and this calculation can't be relied on for which of its orbitals are filled.", "Among the atoms of O, Vzz lies along 6 different directions.", "The gradients are those of the magnetic state, whose order, uneven filling of the orbitals or slight distortion can give a site a gradient or an asymmetry that the structure's symmetry forbids. Where it makes a site's atoms differ, the largest is given. Vzz runs from +8.2 to +14.8 at O, from −1.56 to +1.52 at Ba and from −0.47 to −0.42 at Se. An NQR line leaves out the hyperfine field of that order, which would split it.", "The remaining notes are on the crystal's structure and ground state.", "In its magnetic order, a distortion shifts atoms by up to 0.09 Å, which is averaged out in the structure that is given."]}, "run_times": {"this_property": ["r²SCAN single point with electric field gradients, with its SCF unconverged (40 atoms, 80 k-points, spin-polarised): 5.8 min on 16 vCPUs (AMD EPYC).", "r²SCAN single point with electric field gradients (40 atoms, 80 k-points, spin-polarised): 5.9 min on 16 vCPUs (Intel Xeon).", "r²SCAN single point, with its SCF unconverged (40 atoms, 80 k-points, spin-polarised): 7.0 min on 16 vCPUs (AMD EPYC).", "r²SCAN single point (40 atoms, 80 k-points, spin-polarised): 20 min on 32 vCPUs (Intel Xeon).", "Together these used 16 vCPU-hours."]}}